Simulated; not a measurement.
{"formula": "RaPoI", "space_group": "Immm", "property": "spin–orbit splittings at the band edges", "method": {"name": "r²SCAN with spin–orbit coupling", "program": "dft", "known_error": "In our tests on 11 semiconductors with no atom heavier than tellurium, r²SCAN's split-off energies were typically 5% under the measured ones (in Carrier and Wei, arXiv:cond-mat/0403409), while its gaps are usually too narrow, and its spin splittings have had only one test against measurement (Sakano et al., arXiv:1205.3005)."}, "notes": ["The bands, and so the gap, were made self-consistent with spin–orbit coupling, with no atom moved.", "The crystal has an inversion, which with time reversal keeps every level twofold, so no band's spins are split.", "Coordinates of k are in the reciprocal axes of the conventional cell.", "The remaining notes are on the crystal's structure and ground state.", "Rough estimates, from structures that learned potentials relaxed, put some other structures of this formula higher, and DFT didn't calculate them.", "Nearly all the compounds of Po and Ra from which the hull is built are copies of like elements' compounds, so a missing competing phase is likelier than usual.", "The ground state's two gaps alone don't show whether spin–orbit coupling has inverted the bands.", "Without spin–orbit coupling, the gap in r²SCAN+rVV10 of a compound of Pb, Bi or Po can be far wider than the real one, as it is in PbTe and Bi₂Te₃.", "With spin–orbit coupling a gap in r²SCAN+rVV10 is usually too narrow, unless the bands are inverted, so it needn't be nearer the real one than the gap without."], "caution": "Some of these results are doubtful; see the notes after them.", "values": {"r²SCAN_gap_without_the_coupling_eV": 0.56, "r²SCAN_gap_with_the_coupling_eV": 0.17, "valence_top_at": "Γ", "conduction_bottom_at": "near k = (0, 0.5, 0)", "valence_spin_splitting_meV": 0, "valence_spin_splitting_coefficient_α_eV_Å": 0, "conduction_spin_splitting_meV": 0, "conduction_spin_splitting_coefficient_α_eV_Å": 0}, "structure": {"cell": {"a": 5.067, "b": 6.747, "c": 16.717}, "sites": [["Ra", "4i", 0, 0, 0.3617], ["Po", "4g", 0, 0.2786, 0], ["I", "4j", 0.5, 0, 0.2095]], "relaxed_in": "r²SCAN+rVV10", "starting_structure": "a guess, made by putting other elements into another crystal's structure, with its cell estimated from like compounds, by learned potentials and a fit to DFT's volumes"}, "ground_state": {"method": "r²SCAN+rVV10", "program": "dft", "energy_above_hull_meV_per_atom": 42, "magnetic_order": "none"}, "notes_on_the_results": {"notes": ["In so narrow a gap the coupling may have inverted the bands, which this calculation doesn't check.", "Without the coupling, neither edge is a threefold level that lies clear of the other bands, so no split-off energy is given."]}, "run_times": {"this_property": ["r²SCAN single point, 2 runs (6 atoms): 6 s (36 k-points) and 10 s (144 k-points) on 4 vCPUs (AMD EPYC).", "r²SCAN single point with band energies, 2 runs (6 atoms, 72 k-points): 9 s (bands at 12 k-points) and 17 s (bands at 78 k-points) on 4 vCPUs (AMD EPYC).", "r²SCAN+SOC single point with band energies (6 atoms, 48 k-points, with a search for the band edges over many further k-points): 1.9 min on 16 vCPUs (AMD EPYC).", "Together these used 33 vCPU-minutes."]}}